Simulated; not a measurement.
{"formula": "MgAs2", "space_group": "P2_1/c", "property": "effective masses", "method": {"name": "r²SCAN+rVV10 without spin–orbit coupling or phonons, as the bare bands' conductivity masses, averaged over each edge's carriers at 300 K", "program": "The DFT code and BoltzTraP2 26.3.1", "known_error": "In our tests against HSE06 with spin–orbit coupling, r²SCAN's mean masses were 8% off for the electrons of 12 semiconductors and 13% off for the holes of nine, which were mostly too light."}, "notes": ["A carrier's mass is the harmonic mean over directions.", "The distance to the next band is the least at one k-point, among the states within 0.1 eV of the edge.", "Coordinates of k are in the reciprocal axes of the conventional cell."], "caution": "The crystal's structure or ground state is in some doubt; see the notes after the results.", "values": {"electron_mass_mₑ": 0.27, "electron_masses_by_direction_mₑ": {"at 4° from c": 0.18, "at 4° from the normal to the bc plane": 0.32, "along b": 0.37}, "electron_density_of_states_mass_mₑ": 0.26, "effective_density_of_conduction_states_at_300_K_per_cm3": 3.3e+18, "conduction_bottom_at": "Γ", "distance_to_the_next_conduction_band_eV": 0.49, "hole_mass_mₑ": 0.77, "hole_masses_by_direction_mₑ": {"along c": 0.27, "along b": 9.8, "normal to the bc plane": 11}, "hole_density_of_states_mass_mₑ": 3.7, "effective_density_of_valence_states_at_300_K_per_cm3": 1.8e+20, "valence_top_at": "near k = (0, 0.41, 0)", "distance_to_the_next_valence_band_eV": 0.0}, "structure": {"cell": {"a": 9.759, "b": 7.988, "c": 8.343, "beta": 102.45}, "sites": [["Mg", "4e", 0.0732, 0.2498, 0.3881], ["Mg", "4e", 0.3862, 0.608, 0.2235], ["As", "4e", 0.0848, 0.7321, 0.9016], ["As", "4e", 0.2332, 0.5202, 0.4403], ["As", "4e", 0.2507, 0.5032, 0.9267], ["As", "4e", 0.379, 0.5624, 0.713]], "relaxed_in": "r²SCAN+rVV10", "starting_structure": "a guess, made by putting other elements into another crystal's structure, and relaxing or resizing it with learned potentials"}, "ground_state": {"method": "r²SCAN+rVV10", "program": "dft", "energy_above_hull_meV_per_atom": 87, "magnetic_order": "none"}, "notes_on_the_results": {"notes": ["The valence band comes within 0.02 eV of its top at Γ too.", "The remaining notes are on the crystal's structure and ground state.", "Another structure of this formula, one from Alexandria in space group I4_122, lies 39 meV per atom below the crystal.", "At its size, the gap in r²SCAN+rVV10 is typically 20 to 40% too narrow, by our tests, and can be under half the real one."]}, "run_times": {"this_property": ["r²SCAN+rVV10 single point with band energies, 6 runs (24 atoms, 40 k-points): from 18 s (bands at 32 k-points) to 78 s (bands at 320 k-points) on 16 vCPUs (AMD EPYC), summing to 5.4 min.", "BoltzTraP2, band interpolation and Boltzmann transport (24 atoms, 4 bands, 702 irreducible k-points): 12 s on 4 vCPUs (AMD EPYC).", "Together these used 88 vCPU-minutes."]}}